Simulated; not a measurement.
{"material": "amorphous Si₅₃Al₄₇ oxynitride with 39% N", "nominal_atomic_percent": {"Al": 18.97, "N": 23.26, "O": 36.37, "Si": 21.4}, "how_its_cells_were_made": "The learned potential PET-MAD-S 1.6 cooled 6 melts of about 100 atoms (starting temperature 3800 to 4200 K) at 84 to 92 K/ps, with its pressure corrected to DFT's, to 45% of their starting temperature, and then to 300 K in a few ps. VASP, in r²SCAN+rVV10 without spin, then relaxed each glass's atoms and volume at 0 K. Springs kept the hot anions from pairing. So fast a quench leaves more disorder than a real glass has, and the composition may really crystallise or unmix.", "cell": "Number 1 of 6. One cell's values scatter about the glass's.", "atoms_in_the_cell": {"Al": 19, "N": 23, "O": 36, "Si": 21}, "structure": {"method": "A learned potential's quench, last relaxed in r²SCAN+rVV10 by our DFT code.", "cubic_cell_side_angstrom": 10.357, "positions_angstrom": {"Al": [[5.82, 1.39, 1.78], [9.56, 3.31, 0.36], [1.21, 4.47, 8.97], [4.47, 10.09, 8.92], [8.58, 9.88, 2.34], [5.86, 9.26, 3.38], [5.4, 6.93, 9.48], [7.01, 1.57, 4.25], [2.54, 7.69, 10.22], [5.98, 6.07, 6.82], [2.59, 2.77, 0.98], [6.48, 5.56, 4.0], [9.34, 4.3, 2.86], [1.87, 0.58, 5.08], [0.83, 7.84, 5.55], [6.75, 4.67, 0.87], [7.35, 7.65, 1.44], [4.49, 6.57, 1.99], [1.56, 3.85, 6.28]], "N": [[8.17, 2.28, 5.48], [0.36, 7.68, 3.72], [8.27, 3.94, 1.46], [7.42, 4.84, 6.54], [2.98, 6.62, 3.22], [10.33, 4.92, 10.13], [2.02, 1.08, 3.32], [4.55, 1.59, 8.95], [3.21, 3.12, 6.94], [2.48, 0.9, 0.75], [4.48, 8.74, 4.6], [1.92, 1.1, 8.4], [5.34, 9.67, 7.31], [0.89, 2.0, 5.83], [2.62, 7.17, 5.98], [9.91, 2.66, 3.51], [5.25, 6.2, 5.15], [8.04, 9.75, 8.65], [7.22, 2.25, 8.15], [8.41, 5.68, 4.07], [5.53, 5.03, 2.45], [1.19, 7.26, 1.0], [7.91, 8.38, 3.25]], "O": [[9.47, 7.43, 9.58], [2.97, 9.33, 9.59], [6.7, 6.41, 0.27], [4.02, 6.8, 0.29], [6.17, 0.14, 4.86], [9.97, 4.21, 5.77], [2.61, 3.47, 9.63], [10.07, 0.29, 2.22], [2.02, 4.63, 4.82], [0.74, 2.67, 1.27], [9.21, 1.79, 9.88], [4.39, 2.56, 1.5], [2.58, 8.97, 2.25], [7.18, 0.5, 2.71], [5.61, 8.78, 9.58], [6.71, 7.31, 7.92], [2.09, 7.16, 8.69], [0.49, 3.23, 7.96], [1.17, 9.53, 5.72], [1.85, 5.16, 7.49], [5.9, 3.92, 9.88], [4.47, 6.21, 7.95], [2.94, 4.14, 2.26], [8.28, 9.09, 0.76], [6.08, 2.61, 3.16], [5.68, 7.89, 2.18], [4.66, 0.12, 2.39], [9.02, 6.71, 1.67], [9.76, 6.81, 6.17], [3.74, 0.85, 5.63], [0.54, 5.13, 2.71], [3.98, 3.15, 4.27], [6.53, 1.36, 0.21], [9.58, 0.92, 7.5], [5.75, 2.67, 6.0], [0.29, 9.75, 9.8]], "Si": [[1.62, 7.69, 2.57], [3.16, 2.36, 8.45], [9.77, 2.63, 5.14], [10.16, 6.46, 0.39], [7.21, 3.08, 6.65], [4.89, 9.93, 5.72], [9.2, 9.01, 9.72], [2.02, 5.05, 3.31], [1.76, 0.14, 9.8], [4.17, 2.53, 5.74], [9.13, 7.2, 3.34], [4.63, 3.54, 2.82], [0.53, 1.63, 2.58], [3.84, 7.18, 4.82], [8.43, 1.14, 8.63], [2.83, 6.47, 7.47], [6.01, 2.36, 9.41], [8.91, 5.48, 5.79], [0.61, 1.68, 7.5], [6.6, 8.93, 8.19], [2.97, 0.19, 2.21]]}}, "density": {"method": "The volume that VASP's r²SCAN+rVV10 gave after the learned potential's quench.", "known_error": "It was 4% from the measured density (root mean square) in 45 oxide glasses and dense films.", "g_per_cm3": 2.99}, "thermal_conductivity": {"method": "Calculated by the harmonic theory of Allen and Feldman, in r²SCAN+rVV10 without spin, by our plane-wave PAW DFT code. That relaxed the cell's atoms again at its volume, to 0.003 eV/Å, and found its force constants by perturbation theory, at 500 eV and Γ. They were interpolated to 4×4×4 wavevectors, with the long-ranged forces of the Born charges. A mode's diffusivity sums its couplings to the others by the heat flux, and we gave that sum's delta function a Gaussian's standard deviation of 1.7 meV, which is four spacings of the lower half of the modes. The modes have Bose–Einstein statistics, and the structure is frozen at every temperature. Anharmonicity, the long free paths of sound waves, any electrons' heat and a film's interfaces are left out.", "known_error": "It usually reads low, and it failed its check on films. For about 55 bulk oxide glasses at room temperature, it gave a median 0.8 of the measured value, and 0.65 to 1.1 for eight in ten. About a quarter of those were measured as diffusivities, which we multiplied by our own heat capacities. For 19 oxide and nitride films the median was 0.8 too, but that range was 0.5 to 1.6, and it predicted the changes between one laboratory's films no better than assuming none. In–Zn and In–Ga–Zn oxides read 0.45 to 0.75, and no oxide of Hf or Zr could be checked. Other temperatures are nearly unchecked, and the cold values can be much lower still, as Si₃N₄'s was at 100 K.", "cautions": ["Some of these results are doubtful; see the notes after them."], "at_300_k_w_per_m_k": 1.33, "along_x_y_and_z_at_300_k_w_per_m_k": [1.4, 1.33, 1.25], "by_temperature_w_per_m_k": {"100 K": 0.508, "150 K": 0.807, "200 K": 1.03, "250 K": 1.2, "300 K": 1.33, "400 K": 1.49, "500 K": 1.59, "600 K": 1.66}, "notes_on_the_results": {"cautions": ["In this cell, halving or doubling the Gaussian changes the value at 100 K by 13%."]}}, "dielectric_response": {"method": "Perturbation theory in r²SCAN+rVV10 by our DFT code, on a shifted 2×2×2 mesh, with the ions' part from the harmonic modes at Γ. One soft mode can dominate that part in a cell.", "known_error": "These weren't themselves checked against measurements. In 356 oxide cells both constants were a median 2% above those of a method in VASP, whose static constant erred by about 25% against measured oxides. That one was 1.6 to 1.8 times too high for five of nine films with much La or Zr, and only 0.4 to 0.6 of the four highest measured constants, those of Nb₂O₅, SrTa₂O₆, LaLuO₃ and a bismuth borate.", "electronic_dielectric_constant": 3.21, "static_dielectric_constant": 7.8, "mean_born_charges_e": {"Al": 2.79, "N": -2.23, "O": -1.93, "Si": 3.23}}, "run_times": ["r²SCAN+rVV10 relaxation, perturbation theory with a field and Allen–Feldman sums in our DFT code (99 atoms): 304 s on 16 vCPUs (AMD EPYC)."]}